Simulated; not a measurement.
{"formula": "V5W2Cr", "space_group": "I4/mmm", "property": "orbital make-up of the electronic states", "method": {"name": "r²SCAN, with Löwdin's projections of the states", "program": "our DFT code", "known_error": "In our tests on 61 crystals, our DFT code and VASP agreed within 0.05 eV on a centre and 1 point on a share nine times in ten, but another choice of orbitals often changes a share by 10 to 60% of itself, and typically moves a centre by 0.1 eV, or by 0.3 for an early metal's d and 0.7 for a metal's p."}, "notes": ["Our DFT code projects the states on free atoms' orbitals, made orthogonal by Löwdin's method, and our own script averages over energy, so counts and shares are approximate.", "A shell's centre is the mean energy of the middle 80% of its filled states, over all its element's atoms, and its marks are the means around their 10% and 90% points. Its count includes its share of the bonds, so a formally empty shell has one too.", "Energies are from the Fermi level, and states are counted down to −17 eV. A shell may have gaps between its marks, so its centre is a mean and needn't be a level. Weight in a distant band can pull a mark far out, and the centre too.", "Densities of states are of both spins, and are converged to about 5%, except beside narrow peaks and in dips. Those at the Fermi level are averaged over about 0.1 eV, so beside a steep edge they take in its tail.", "The rest of the states lies in shells that aren't named, such as most elements' outer s, or in no orbital, as between the atoms. Most metals' empty p shells aren't projected on, so their neighbours' counts and shares take in part of that weight.", "These states are calculated without spin–orbit coupling, which would split W 5d.", "The remaining notes are on the crystal's structure and ground state.", "r²SCAN puts the magnetic metals Cr, Fe and Co too low in energy beside many of their compounds, so one that has been made can seem unstable, most of all where that element is among its competing phases.", "r²SCAN can give a metal moments that are too large, or that the real one lacks, and can choose the wrong order."], "caution": "The crystal's structure or ground state is in some doubt; see the notes after the results.", "structure": {"cell": {"a": 6.03, "c": 6.046}, "sites": [["V", "2a", 0, 0, 0], ["V", "8f", 0.25, 0.25, 0.25], ["W", "4c", 0, 0.5, 0], ["Cr", "2b", 0, 0, 0.5]], "relaxed_in": "r²SCAN", "starting_structure": "a calculated one from the Alexandria database"}, "values": {"filled_shells": {"V 3d": {"electrons_per_atom": 3.9, "centre_eV": -1.49, "lower_mark_eV": -3.4, "upper_mark_eV": -0.3}, "W 5d": {"electrons_per_atom": 5.1, "centre_eV": -2.24, "lower_mark_eV": -3.9, "upper_mark_eV": -0.6}, "Cr 3d": {"electrons_per_atom": 5.1, "centre_eV": -1.61, "lower_mark_eV": -3.3, "upper_mark_eV": -0.3}}, "states_at_the_fermi_level_per_eV_per_atom": 1.07, "mean_states_per_eV_per_atom_in_ranges_from_the_fermi_level": {"−1.5 to 0 eV": 1.55, "−0.3 to 0 eV": 1.41, "0 to 0.3 eV": 0.82, "0 to 1.5 eV": 0.68}, "shares_at_the_fermi_level_percent": {"V 3d": 63, "Cr 3d": 12, "W 5d": 10, "the rest": 14}, "states_at_the_fermi_level_per_eV_per_atom_of_its_element": {"V 3d": 1.08, "W 5d": 0.44, "Cr 3d": 1.05}}, "ground_state": {"method": "r²SCAN", "program": "our DFT code", "energy_above_hull_meV_per_atom": 44, "magnetic_order": "antiferromagnetic", "kind_of_order_is_decided_in_this_method": false}, "notes_on_the_results": {"notes": ["Within 1.5 eV of the Fermi level the density of states, per eV and atom and averaged over about 0.1 eV, is highest (1.71) at −0.35 eV. It stays above half of that from −2.28 to +0.13 eV, which reaches beyond those 1.5 eV. Within 1.5 eV of the Fermi level it is lowest (0.42) at +0.60 eV.", "The remaining notes are on the crystal's structure and ground state.", "The magnetic order is undecided, since the lowest states are too close to rank with confidence."]}, "run_times": {"this_property": ["Our DFT code, r²SCAN single point with density of states (16 atoms, 6×6×6 k-mesh, 11×11×11 k-mesh for the density of states, spin-polarised): 60 s on 16 vCPUs (AMD EPYC)."]}}